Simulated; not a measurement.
{"formula": "HI2", "space_group": "C2/m", "property": "orbital make-up of the electronic states", "method": {"name": "r²SCAN+rVV10, with Löwdin's projections of the states", "program": "our DFT code", "known_error": "In our tests on 61 crystals, our DFT code and VASP agreed within 0.05 eV on a centre and 1 point on a share nine times in ten, but another choice of orbitals often changes a share by 10 to 60% of itself, and typically moves a centre by 0.1 eV, or by 0.3 for an early metal's d and 0.7 for a metal's p."}, "notes": ["Our DFT code projects the states on free atoms' orbitals, made orthogonal by Löwdin's method, and our own script averages over energy, so counts and shares are approximate.", "A shell's centre is the mean energy of the middle 80% of its filled states, over all its element's atoms, and its marks are the means around their 10% and 90% points. Its count includes its share of the bonds, so a formally empty shell has one too.", "Energies are from the Fermi level, and states are counted down to −12 eV, or −17 for I 5p. A shell may have gaps between its marks, so its centre is a mean and needn't be a level. Weight in a distant band can pull a mark far out, and the centre too.", "Densities of states are of both spins, and are converged to about 5%, except beside narrow peaks and in dips. Those at the Fermi level are averaged over about 0.1 eV, so beside a steep edge they take in its tail.", "The rest of the states lies in shells that aren't named, such as most elements' outer s, or in no orbital, as between the atoms.", "These states are calculated without spin–orbit coupling, which would split I 5p."], "caution": "Some of these results are doubtful; see the notes after them.", "values": {"filled_shells": {"H 1s": {"electrons_per_atom": 1.0, "centre_eV": -5.37, "lower_mark_eV": -5.6, "upper_mark_eV": -3.8}, "I 5p": {"electrons_per_atom": 5.0, "centre_eV": -2.07, "lower_mark_eV": -4.7, "upper_mark_eV": -0.6}}, "states_at_the_fermi_level_per_eV_per_atom": 0.17, "mean_states_per_eV_per_atom_in_ranges_from_the_fermi_level": {"−1.5 to 0 eV": 0.82, "−0.3 to 0 eV": 0.25, "0 to 0.3 eV": 0.052, "0 to 1.5 eV": 0.16}, "shares_at_the_fermi_level_percent": {"I 5p": 98, "the rest": 1}, "states_at_the_fermi_level_per_eV_per_atom_of_its_element": {"H 1s": 0.0, "I 5p": 0.25}}, "structure": {"cell": {"a": 5.594, "b": 11.396, "c": 6.897, "beta": 92.94}, "sites": [["H", "4i", 0.0495, 0, 1.0382], ["I", "4g", 0, 0.2873, 0], ["I", "4i", 0.2465, 0, 0.445]], "relaxed_in": "r²SCAN+rVV10", "starting_structure": "a calculated one from the Alexandria database"}, "ground_state": {"method": "r²SCAN+rVV10", "program": "our DFT code", "energy_above_hull_meV_per_atom": 83, "magnetic_order": "none"}, "notes_on_the_results": {"notes": ["Averaged over about 0.1 eV, the curve that gives the ranges' means has 0.001 at its own Fermi level, so the figures at the Fermi level depend much on how the states are smeared and sampled.", "Within 1.5 eV of the Fermi level the density of states, per eV and atom and averaged over about 0.1 eV, is highest (1.09) at −1.20 eV. It stays above half of that from −2.78 to −0.23 eV, which reaches beyond those 1.5 eV. Unaveraged, it is under 0.002, as in a gap or a very light band, from about −0.18 to +0.18 eV.", "The remaining notes are on the crystal's structure and ground state.", "The crystal's relaxation moved far from the starting structure.", "The ground state's bands, in r²SCAN+rVV10, touch or overlap only slightly, and that functional can close a real gap."]}, "run_times": {"this_property": ["Our DFT code, r²SCAN+rVV10 single point with density of states (6 atoms, 180 k-points, 1,690-point k-mesh for the density of states): 32 s on 16 vCPUs (Intel Xeon)."]}}